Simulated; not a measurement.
{"formula": "Ba(SeH)I", "space_group": "C2/m", "property": "orbital make-up of the electronic states", "method": {"name": "r²SCAN+rVV10, with Löwdin's projections of the states", "program": "our DFT code", "known_error": "In our tests on 61 crystals, our DFT code and VASP agreed within 0.05 eV on a centre and 1 point on a share nine times in ten, but another choice of orbitals often changes a share by 10 to 60% of itself, and typically moves a centre by 0.1 eV, or by 0.3 for an early metal's d and 0.7 for a metal's p."}, "notes": ["Our DFT code projects the states on free atoms' orbitals, made orthogonal by Löwdin's method, and our own script averages over energy, so counts and shares are approximate.", "A shell's centre is the mean energy of the middle 80% of its filled states, over all its element's atoms, and its marks are the means around their 10% and 90% points. Its count includes its share of the bonds, so a formally empty shell has one too.", "Energies are from the valence-band top, and states are counted down to −12 eV, or −17 for Ba 5p, Se 4p and I 5p. A shell may have gaps between its marks, so its centre is a mean and needn't be a level. Weight in a distant band can pull a mark far out, and the centre too.", "The shares of the highest filled and the lowest empty state are means over any states that are degenerate with them. Those within 0.3 eV can differ, since a flatter band nearby can outweigh that state.", "The rest of the states lies in shells that aren't named, such as most elements' outer s, or in no orbital, as between the atoms. Most metals' empty p shells aren't projected on, so their neighbours' counts and shares take in part of that weight.", "The empty d shell of Ba is projected on for the shares, and not for the counts.", "The d shell of Ba is wide enough to take in part of the neighbours' states, so its weight in the filled states can be too high.", "These states are calculated without spin–orbit coupling, which would split Ba 5p, I 5p and Se 4p.", "The remaining notes are on the crystal's structure and ground state.", "The gap in r²SCAN+rVV10 is typically 20 to 30% too narrow, by our tests."], "structure": {"cell": {"a": 11.954, "b": 5.282, "c": 9.048, "beta": 104.27}, "sites": [["Ba", "4i", 0.1974, 0, 0.2398], ["H", "4i", 0.4885, 0, 0.6161], ["Se", "4i", 0.363, 0, 0.5911], ["I", "4i", 0.1168, 0, 0.8403]], "relaxed_in": "r²SCAN+rVV10", "starting_structure": "a calculated one, made by putting other elements into a structure from the Materials Project or the Crystallography Open Database and relaxing it with the learned potential PET-OMat"}, "values": {"filled_shells": {"Ba 5p": {"electrons_per_atom": 6.0, "centre_eV": -12.15, "lower_mark_eV": -12.7, "upper_mark_eV": -11.3}, "H 1s": {"electrons_per_atom": 0.8, "centre_eV": -5.4, "lower_mark_eV": -11.5, "upper_mark_eV": -3.2}, "Se 4p": {"electrons_per_atom": 5.0, "centre_eV": -1.23, "lower_mark_eV": null, "upper_mark_eV": -0.2}, "I 5p": {"electrons_per_atom": 5.8, "centre_eV": -1.54, "lower_mark_eV": -2.0, "upper_mark_eV": -0.9}}, "shares_within_0.3_eV_of_the_valence_band_top_percent": {"Se 4p": 78, "I 5p": 12, "Ba 5d": 8, "the rest": 3}, "shares_within_0.3_eV_of_the_conduction_band_bottom_percent": {"Ba 5d": 67, "H 1s": 9, "Se 4p": 6, "I 5p": 2, "the rest": 17}, "shares_of_the_highest_filled_state_percent": {"Se 4p": 79, "I 5p": 14, "Ba 5d": 4, "the rest": 2}, "shares_of_the_lowest_empty_state_percent": {"Ba 5d": 64, "H 1s": 8, "Se 4p": 5, "I 5p": 3, "the rest": 20}}, "ground_state": {"method": "r²SCAN+rVV10", "program": "our DFT code", "energy_above_hull_meV_per_atom": 48, "magnetic_order": "none"}, "notes_on_the_results": {"notes": ["Part of Se 4p lies far down, among the s bands, which pull its lower mark down to −4.1 eV, so that isn't given as a value.", "The highest energy at which Ba 5p holds most of the states is −12.11 eV, and the next band begins 0.10 eV above that."]}, "run_times": {"this_property": ["Our DFT code, r²SCAN+rVV10 single point with density of states, 2 runs (8 atoms, 75 k-points, 1,008-point k-mesh for the density of states): 49 to 50 s each on 16 vCPUs (Intel Xeon).", "Of these, the runs added for the analysis of the shells (methods run: r²SCAN+rVV10) used 13 vCPU-minutes.", "Of these, the runs added for the analysis of the band edges (methods run: r²SCAN+rVV10) used 13 vCPU-minutes.", "A calculation may also rest on runs that weren't added for it."]}}